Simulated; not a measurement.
{"formula": "Mg2SnSiAs4", "space_group": "I-4", "property": "lattice thermal conductivity", "of": {"temperature_K": 300}, "method": {"name": "the phonons' Boltzmann equation with three-phonon, four-phonon and isotope scattering, and wave-like tunnelling between branches, on forces from r²SCAN+rVV10", "program": "The DFT code, phono3py 4.13 and FourPhonon 1.3, with our own scripts for the force constants", "known_error": "In our test of r²SCAN near 300 K on 44 crystals that are bonded in three dimensions, it lay typically 13% above single crystals' measured values and 50% above polycrystals', and one in ten was off by a factor of 2."}, "notes": ["Sn and Si are ordered here on sites with like surroundings, over which a real sample may mix them at random. The conductivity is the ordered model's. Scattering by disorder is left out, so the disordered alloy's may be several times lower, above all where it mixes unlike masses.", "The conductivity is a mean over directions, for the perfect lattice as it is at 0 K, whether or not that survives to this temperature.", "The force constants were fitted to the forces in 178 randomly displaced supercells, with Born charges found by perturbation theory with r²SCAN.", "The strongest bonds set the cubic forces' share, which says little of a loosely held atom.", "The carriers' medians are weighted by the heat that each mode carries, and that of the free path needn't be the product of the other two. These medians follow whichever modes still carry the heat, so more scattering can raise them.", "Branches are counted from the lowest at each wavevector.", "The phonons' mesh has 1,210 wavevectors, and a listed mode's share of the heat is that of all its equivalent wavevectors together. The modes nearest Γ also stand for the longer waves that the mesh misses, so their shares, and those of the lowest frequencies, depend on the mesh.", "The grains' walls are taken to scatter every phonon. The values by axis within one grain have the bulk crystal's tunnelling.", "An element's sites are numbered in the order in which the structure lists them.", "Wavevectors q are in the reciprocal axes of the conventional cell.", "The values leave out spin–orbit coupling.", "The remaining notes are on the crystal's structure and ground state.", "The gap in r²SCAN+rVV10 is typically 20 to 30% too narrow, by our tests."], "structure": {"cell": {"a": 5.979, "c": 11.294}, "sites": [["Mg", "2a", 0, 0, 0], ["Mg", "2c", 0, 0.5, 0.25], ["Sn", "2b", 0, 0, 0.5], ["Si", "2d", 0, 0.5, 0.75], ["As", "8g", 0.2297, 0.268, 0.8665]], "relaxed_in": "r²SCAN+rVV10", "starting_structure": "a calculated one from the Open Quantum Materials Database"}, "values": {"conductivity_W_per_m_K": 13, "conductivity_by_axis_W_per_m_K": {"a": 13, "b": 13, "c": 13}, "isotopically_pure_conductivity_W_per_m_K": 14, "conductivity_in_100_nm_grains_W_per_m_K": 5.1, "conductivity_by_axis_within_one_100_nm_grain_W_per_m_K": {"a": 5.2, "b": 5.2, "c": 4.9}, "frequency_below_which_heat_is_carried_in_100_nm_grains_cm-1": {"50%": 58, "90%": 132}, "percent_of_heat_by_the_lowest_three_branches_in_100_nm_grains": 60, "lattice_thermal_diffusivity_mm2_per_s": 9.0, "isochoric_heat_capacity_MJ_per_m3_K": 1.49, "heat_carriers": {"median_free_path_nm": 220, "median_speed_km_per_s": 2.4, "median_lifetime_ps": 78, "percent_of_heat_capacity_that_carries_half_the_heat": 0.71}, "frequency_below_which_heat_is_carried_cm-1": {"50%": 38, "90%": 96}, "percent_of_heat_by_frequency_cm-1": {"0 to 20": 17, "20 to 40": 35, "40 to 60": 27, "60 to 80": 7, "80 to 100": 6, "100 to 120": 4, "120 to 140": 2, "over 140": 3}, "percent_of_heat_by_branch": {"1": 31, "2": 31, "3": 21, "4": 2, "5": 2, "6": 3, "7 to 24": 10}, "modes_that_carry_the_most_heat": [{"branch": 2, "at": "q = (1/11, 0, 0)", "equivalent_wavevectors": 4, "frequency_cm-1": 16, "speed_km_per_s": 3.0, "lifetime_ps": 600, "percent_of_heat": 4.7}, {"branch": 3, "at": "q = (1/11, 0, 0)", "equivalent_wavevectors": 4, "frequency_cm-1": 24, "speed_km_per_s": 4.6, "lifetime_ps": 250, "percent_of_heat": 4.6}, {"branch": 1, "at": "q = (1/11, 0, 0)", "equivalent_wavevectors": 4, "frequency_cm-1": 14, "speed_km_per_s": 2.6, "lifetime_ps": 620, "percent_of_heat": 3.8}, {"branch": 3, "at": "q = (1/11, 0, 1/5)", "equivalent_wavevectors": 8, "frequency_cm-1": 38, "speed_km_per_s": 4.7, "lifetime_ps": 97, "percent_of_heat": 3.6}, {"branch": 2, "at": "q = (1/11, 0, 1/5)", "equivalent_wavevectors": 8, "frequency_cm-1": 24, "speed_km_per_s": 2.9, "lifetime_ps": 190, "percent_of_heat": 2.7}, {"branch": 1, "at": "q = (1/11, 0, 1/5)", "equivalent_wavevectors": 8, "frequency_cm-1": 15, "speed_km_per_s": 2.0, "lifetime_ps": 330, "percent_of_heat": 2.1}, {"branch": 3, "at": "q = (1/11, 1/11, 1/5)", "equivalent_wavevectors": 8, "frequency_cm-1": 48, "speed_km_per_s": 4.7, "lifetime_ps": 67, "percent_of_heat": 2.1}, {"branch": 2, "at": "q = (1/11, 1/11, 1/5)", "equivalent_wavevectors": 8, "frequency_cm-1": 23, "speed_km_per_s": 2.4, "lifetime_ps": 220, "percent_of_heat": 1.9}], "heat_capacity_weighted_anharmonic_linewidth_percent_of_frequency": 0.66, "cubic_forces_at_classical_thermal_displacements_percent_of_harmonic": 18, "four_phonon_percent_of_heat_carrying_phonons_scattering": 10, "tunnelling_percent_of_conductivity": 0}, "ground_state": {"method": "r²SCAN+rVV10", "program": "dft", "energy_above_hull_meV_per_atom": 3, "magnetic_order": "none"}, "notes_on_the_results": {"notes": ["The conductivity would be 11% higher without four-phonon scattering, and 1% lower in the relaxation-time approximation.", "Our own correction for the longest sound waves, which phono3py's mesh samples poorly, gives 14% of the conductivity.", "By the fitted force constants, the lowest optical mode at Γ is 73 cm⁻¹, moving the atoms mostly perpendicular to c, with 66% of its kinetic energy on As, 16% on Mg (12% on Mg2) and 16% on Sn; and the lowest mode of the waves that double the cell, at q = (1/2, 1/2, 0), is 52 cm⁻¹, moving the atoms mostly perpendicular to c, with 49% of its kinetic energy on As and 42% on Sn.", "A separate calculation of its harmonic spectrum, by frozen waves, found no imaginary mode at its own wavevectors."]}, "run_times": {"this_property": ["Drawing of randomly displaced supercells: 2 s on 4 vCPUs (AMD EPYC).", "r²SCAN+rVV10 single point, 144 runs: from 7 s (32 atoms, 9 k-points) to 36 s (40 atoms, 2×2×2 k-mesh) on 16 vCPUs, summing to 28 min.", "r²SCAN+rVV10 single point, 38 runs (24 atoms): from 13 s (9 k-points) to 25 s (12 k-points) on 4 vCPUs (AMD EPYC), summing to 12 min.", "r²SCAN DFPT permittivity and Born charges with their ground state (8 atoms, 75 k-points, 7×7×7 k-mesh for the density and further k-points of its own for the field's response): 33 s on 16 vCPUs (AMD EPYC).", "phono3py and FourPhonon, phonon Boltzmann transport with three-phonon scattering and randomly sampled four-phonon processes, after a fit of force constants to given forces (8 atoms, 1,210 three-phonon q-points): 2.7 min on 16 vCPUs (Intel Xeon).", "Together these used 9.0 vCPU-hours."]}}